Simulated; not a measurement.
{"formula": "Rb4Mg3SnCl12", "space_group": "Im-3m", "property": "band gap", "method": {"name": "HSE06, without phonons or spin–orbit coupling, but for the values that name the coupling", "program": "dft"}, "notes": ["Whether the gap is direct is left open, since the calculated cell is nearly 4 copies of a smaller one, whose bands it folds together.", "The change that spin–orbit coupling makes to the gap is from HSE06 made self-consistent with it."], "values": {"band_gap_eV": 4.61, "gap_type": null, "least_direct_gap_eV": null, "band_gap_with_spin_orbit_eV": 4.44}, "structure": {"cell": {"a": 10.226}, "sites": [["Rb", "8c", 0.25, 0.25, 0.25], ["Mg", "6b", 0, 0.5, 0.5], ["Sn", "2a", 0, 0, 0], ["Cl", "12d", 0.25, 0, 0.5], ["Cl", "12e", 0.2654, 0, 0]], "relaxed_in": "r²SCAN+rVV10", "starting_structure": "a calculated one from the Alexandria database"}, "ground_state": {"method": "r²SCAN+rVV10", "program": "dft", "energy_above_hull_meV_per_atom": 33, "band_gap_eV": 4.12, "band_gap_with_spin_orbit_eV": 3.93, "magnetic_order": "none"}, "notes_on_the_results": {"on_the_method": {"known_error": "In our tests on ten ionic halides to which it gave 4 to 6 eV, HSE06 was 1.1 to 2.6 eV narrower than the measured band gap."}}, "run_times": {"this_property": ["HSE06 single point with band energies, 2 runs (20 atoms): 20 s (2×2×2 k-mesh, bands at 1 k-point) and 32 s (3×3×3 k-mesh, bands at 4 k-points) on 16 vCPUs (Intel Xeon).", "HSE06+SOC single point with band energies (20 atoms, 2×2×2 k-mesh, bands at 1 k-point): 43 s on 32 vCPUs (Intel Xeon).", "Together these used 37 vCPU-minutes."]}}